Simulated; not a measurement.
{"formula": "RbYTe2", "space_group": "P6_3/mmc", "property": "band gap under pressure", "method": {"name": "r²SCAN+rVV10, from cells of slightly less and more volume with the shape and atoms relaxed, at 0 K", "program": "dft", "known_error": "In our tests of r²SCAN on nine mostly stiff crystals without moments, the gap's dE/d ln V was on average 1.0 eV from the measured one and its dE/dP 7 meV per GPa, though a soft crystal's error per GPa can be many times that."}, "notes": ["The slopes leave out spin–orbit coupling, which can change them.", "The remaining notes are on the crystal's structure and ground state.", "The gap in r²SCAN+rVV10 is typically 20 to 30% too narrow, by our tests.", "With spin–orbit coupling a gap in r²SCAN+rVV10 is usually too narrow, so it needn't be nearer the real one than the gap without."], "caution": "Some of these results are doubtful; see the notes after them.", "structure": {"cell": {"a": 4.48, "c": 16.929}, "sites": [["Rb", "2c", "1/3", "2/3", 0.25], ["Y", "2a", 0, 0, 0], ["Te", "4f", "1/3", "2/3", 0.6009]], "relaxed_in": "r²SCAN+rVV10", "starting_structure": "a calculated one from the Materials Project"}, "values": {"gap_slope_with_pressure_meV_per_GPa": -74.7, "gap_slope_with_log_volume_eV": 2.36, "least_direct_gap_slope_with_log_volume_eV": 0.19, "hydrostatic_bulk_modulus_GPa": 31.6}, "ground_state": {"method": "r²SCAN+rVV10", "program": "dft", "energy_above_hull_meV_per_atom": 0, "band_gap_eV": 1.65, "band_gap_with_spin_orbit_eV": 1.37, "magnetic_order": "none"}, "notes_on_the_results": {"notes": ["With 2% less and more volume (steps of 0.02 in ln V), and the shape and atoms relaxed, the pressure changes by +0.66 and −0.60 GPa, which is a bulk modulus of 31.6 GPa. Each 1% of volume changes a by 0.33% and c by 0.34%.", "The r²SCAN+rVV10 gap changes by −48 meV when squeezed and by +46 meV when stretched, so dE/d ln V is 2.36 eV and dE/dP is −74.7 meV per GPa.", "The least direct gap changes by −5 meV when squeezed and by +3 meV when stretched, so its dE/d ln V is 0.19 eV and its dE/dP is −6.1 meV per GPa.", "A slope of under 1 eV in the volume is within the method's error, so even its sign is unsure."]}, "run_times": {"this_property": ["r²SCAN+rVV10 relaxation in a fixed cell, 5 runs (8 atoms, 243 k-points): from 7 s (1 step) to 13 s (3 steps) on 16 vCPUs (AMD EPYC), summing to 45 s.", "r²SCAN+rVV10 single point with band energies, 3 runs (8 atoms, 50 k-points, bands at 28 k-points): 11 to 12 s each on 4 vCPUs (AMD EPYC), summing to 35 s.", "Together these used 14 vCPU-minutes."]}}